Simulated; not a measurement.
{"formula": "RbK3Ag2Sb2", "space_group": "Pm", "property": "refractive index and optical absorption", "method": {"name": "r²SCAN+rVV10 by independent particles, moved to HSE06's gap, without excitons, local fields, phonons or spin–orbit coupling", "program": "dft", "known_error": "In our tests on 54 crystals with direct gaps over 1.2 eV, it missed the refractive index measured below the gap by 3% on average, while Abbe numbers were about a quarter too high, and absorption near the edge was often only half the measured."}, "notes": ["If p, d or f levels of Sb form a band edge, spin–orbit coupling mixes them, which can brighten a weak or forbidden transition, though not one that parity forbids, and can shrink the spread between polarisations.", "The onsets share the error of HSE06's gap. In our tests on 80 compounds of Cu or Ag, HSE06 missed the measured gap by 0.35 eV on average, and was usually too narrow.", "The remaining notes are on the crystal's structure and ground state.", "The gap in r²SCAN+rVV10 is typically 20 to 30% too narrow, by our tests."], "caution": "Some of these results are doubtful; see the notes after them.", "values": {"refractive_index_at_long_wavelengths": 2.63, "electronic_permittivity": 6.94, "refractive_index_at_589_nm": 3.39, "refractive_index_at_589_nm_by_polarisation": {"at 38° from a": 2.81, "along b": 3.61, "at 51° from c": 3.68}, "birefringence_at_long_wavelengths": 0.478, "birefringence_at_589_nm": 0.87, "abbe_number": null, "onset_of_direct_absorption_at_1_per_μm_eV": 2.18, "onset_above_band_gap_eV": 0.5, "onset_of_direct_absorption_at_10_per_μm_eV": 2.37, "direct_absorption_at_589_nm_per_μm": 0.56, "efficiency_of_an_ideal_solar_cell_0.5_μm_thick_by_direct_absorption_percent": 16.3}, "structure": {"cell": {"a": 6.56, "b": 6.246, "c": 6.87, "beta": 103.38}, "sites": [["Rb", "1a", 0, 0, 0], ["K", "1a", 0.3507, 0, 0.6641], ["K", "1b", 0.0692, 0.5, 0.3552], ["K", "1b", 0.7209, 0.5, 0.6909], ["Ag", "2c", 0.5384, 0.2504, 0.1785], ["Sb", "1a", 0.7931, 0, 0.4493], ["Sb", "1b", 0.2802, 0.5, 0.9099]], "relaxed_in": "r²SCAN+rVV10", "starting_structure": "a calculated one from the Open Quantum Materials Database"}, "ground_state": {"method": "r²SCAN+rVV10", "program": "dft", "energy_above_hull_meV_per_atom": 3, "magnetic_order": "none"}, "notes_on_the_results": {"notes": ["Every transition is moved up by 0.34 eV, which makes the least direct gap 1.88 eV, as in HSE06. The band gap in HSE06 is 1.69 eV, and without phonons nothing is absorbed between the two.", "The transition across r²SCAN+rVV10's least direct gap, at Γ, is weak: its Kane energy 2|p|²/m is 0.32 eV, as a mean over polarisations. The first transition at that point whose mean Kane energy is 1 eV or more lies 0.39 eV higher.", "Direct absorption that is under 1 per μm, but can still matter in a thick piece, begins at the least direct gap of 1.88 eV.", "Some polarisation reaches 1 per μm at 1.96 eV, and at 2.23 eV all of them do, a spread of 0.28 eV. The first polarisation lies at 11° from c and the last at 32° from a, 82° apart.", "Up to 9 eV, the mean ε₂, smoothed by 0.1 eV, has peaks of 14 at 3.1 eV and 6.9 at 4.7 eV.", "Light of 589 nm lies above the direct gap, so the index there is the real part of a complex one, which we haven't tested and which can change fast with the wavelength. The mean index rises by 1.0602 from 656 to 486 nm, for an Abbe number of 2.3, which doesn't count, since the crystal absorbs at or near those wavelengths.", "Sunlight (AM1.5G) offers 22.9 mA/cm² above the band gap of 1.69 eV, of which a film 500 nm thick on a mirror, with no reflection at its front, absorbs 12.9 by direct transitions. With only the radiative loss of a perfect absorber with that gap, a film's efficiency would be 16.3%."]}, "run_times": {"this_property": ["HSE06 single point (8 atoms, 64 k-points): 26 s on 16 vCPUs (Intel Xeon).", "r²SCAN+rVV10 single point with independent-particle optics (8 atoms, 72 k-points, 36-point k-mesh for the optics, 100 bands, k·p interpolation between the k-points): 62 s on 4 vCPUs (Intel Xeon).", "r²SCAN+rVV10 single point with independent-particle optics (8 atoms, 72 k-points, 1 k-point for the optics, 17 empty bands): 46 s on 4 vCPUs (Intel Xeon).", "Together these used 14 vCPU-minutes."]}}